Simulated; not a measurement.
{"formula": "Sc2Ir", "space_group": "Pnma", "property": "orbital make-up of the electronic states", "method": {"name": "r²SCAN, with Löwdin's projections of the states", "program": "our DFT code", "known_error": "In our tests on 61 crystals, our DFT code and VASP agreed within 0.05 eV on a centre and 1 point on a share nine times in ten, but another choice of orbitals often changes a share by 10 to 60% of itself, and typically moves a centre by 0.1 eV, or by 0.3 for an early metal's d and 0.7 for a metal's p."}, "notes": ["Our DFT code projects the states on free atoms' orbitals, made orthogonal by Löwdin's method, and our own script averages over energy, so counts and shares are approximate.", "A shell's centre is the mean energy of the middle 80% of its filled states, over all its element's atoms, and its marks are the means around their 10% and 90% points. Its count includes its share of the bonds, so a formally empty shell has one too.", "Energies are from the Fermi level, and states are counted down to −12 eV, or −17 for Sc 3d. A shell may have gaps between its marks, so its centre is a mean and needn't be a level. Weight in a distant band can pull a mark far out, and the centre too.", "Densities of states are of both spins, and are converged to about 5%, except beside narrow peaks and in dips. Those at the Fermi level are averaged over about 0.1 eV, so beside a steep edge they take in its tail.", "The rest of the states lies in shells that aren't named, such as most elements' outer s, or in no orbital, as between the atoms. Most metals' empty p shells aren't projected on, so their neighbours' counts and shares take in part of that weight.", "The d shell of Sc is wide enough to take in part of the neighbours' states, so its weight in the filled states and at the Fermi level can be too high.", "These states are calculated without spin–orbit coupling, which would split Ir 5d."], "structure": {"cell": {"a": 6.796, "b": 4.197, "c": 8.39}, "sites": [["Sc", "4c", 0.0097, 0.25, 0.1629], ["Sc", "4c", 0.1454, 0.25, 0.5751], ["Ir", "4c", 0.2446, 0.25, 0.8987]], "relaxed_in": "r²SCAN", "starting_structure": "a calculated one from the Alexandria database"}, "values": {"filled_shells": {"Sc 3d": {"electrons_per_atom": 1.8, "centre_eV": -2.14, "lower_mark_eV": -3.7, "upper_mark_eV": -0.2}, "Ir 5d": {"electrons_per_atom": 8.2, "centre_eV": -2.87, "lower_mark_eV": -3.5, "upper_mark_eV": -2.1}}, "states_at_the_fermi_level_per_eV_per_atom": 1.24, "mean_states_per_eV_per_atom_in_ranges_from_the_fermi_level": {"−1.5 to 0 eV": 0.55, "−0.3 to 0 eV": 1.03, "0 to 0.3 eV": 1.1, "0 to 1.5 eV": 0.95}, "shares_at_the_fermi_level_percent": {"Sc 3d": 72, "Ir 5d": 6, "the rest": 22}, "states_at_the_fermi_level_per_eV_per_atom_of_its_element": {"Sc 3d": 1.34, "Ir 5d": 0.22}}, "ground_state": {"method": "r²SCAN", "program": "our DFT code", "energy_above_hull_meV_per_atom": 25, "magnetic_order": "none"}, "notes_on_the_results": {"notes": ["Within 1.5 eV of the Fermi level the density of states, per eV and atom and averaged over about 0.1 eV, is highest (1.47) at +1.40 eV. Within 1.5 eV of the Fermi level it is lowest (0.32) at −0.45 eV."]}, "run_times": {"this_property": ["Our DFT code, r²SCAN single point with density of states (12 atoms, 270 k-points, 1,280-point k-mesh for the density of states): 79 s on 16 vCPUs (Intel Xeon)."]}}